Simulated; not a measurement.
{"formula": "Eu2O2(SO4)", "space_group": "C2/c", "property": "magnetic ground state among collinear orders", "method": {"name": "r²SCAN", "program": "dft", "known_error": "On compounds whose moments are Eu's in our tests, it told rightly whether a magnet has a net moment or is an antiferromagnet in 40 of 65, gave a net moment to 25 of the 51 antiferromagnets, and gave moments to all 6 that have no magnetic order. Its competing phases and elements may have used one too. Put on one zero, their energies agreed within 0.13 meV per atom in nine of ten, but about one magnetic run in fifty ended in another state."}, "notes": ["The moments are spins alone, and a site's is that within a sphere whose radius is about 0.4 of its atom's shortest bond.", "A label such as O3 counts that element's sites, in the structure's order.", "The polarisation is averaged over about 0.1 eV.", "r²SCAN can make the volume of a compound of divalent Eu 5% too small. It also binds trivalent Eu too weakly, by about 0.6 eV for each Eu atom beyond its usual error, in our test against measurement.", "r²SCAN can choose the wrong magnetic order in a metal."], "caution": "Some of these results are doubtful; see the notes after them.", "structure": {"cell": {"a": 13.846, "b": 4.181, "c": 8.109, "beta": 107.41}, "sites": [["Eu", "8f", 0.1682, 0.0098, 0.0835], ["S", "4e", 0, 0.4477, 0.25], ["O", "8f", 0.0008, 0.2378, 0.3984], ["O", "8f", 0.0921, 0.3543, 0.7955], ["O", "8f", 0.2459, 0.4813, 0.6229]], "relaxed_in": "r²SCAN", "starting_structure": "a measured one from the Crystallography Open Database"}, "values": {"magnetic_order": "ferromagnetic", "kind_of_order_is_decided_in_this_method": false, "net_moment_μB_per_formula_unit": 12.0, "magnetisation_T": 1.25, "site_moments_μB": {"Eu": 5.98, "O3": -0.16}, "spin_polarisation_at_fermi_level_percent": 100, "whole_band_gap_of_the_insulating_spin_eV": 5.02, "list_of_orders": [{"order": "parallel spins", "energy_meV_per_magnetic_atom": 0}, {"order": "spins opposed in none of the Eu–Eu pairs at 3.58 Å, none at 3.62 Å and all at 4.45 Å", "energy_meV_per_magnetic_atom": 0.3}, {"order": "spins opposed in half of the Eu–Eu pairs at 3.58 Å, half at 3.62 Å and half at 4.45 Å", "energy_meV_per_magnetic_atom": 13.1}, {"order": "spins opposed in all of the Eu–Eu pairs at 3.58 Å, none at 3.62 Å and none at 4.45 Å", "energy_meV_per_magnetic_atom": 14.5}]}, "ground_state": {"method": "r²SCAN", "program": "dft", "energy_above_hull_meV_per_atom": 0}, "notes_on_the_results": {"notes": ["By their coarse meshes of k-points, the list's energies can be several meV off.", "Its Eu has a moment of about 6 μB, which marks it as trivalent, or nearly so. The real trivalent ion has no moment in its ground state, since its orbital moment, which is left out here, cancels its spin. r²SCAN also puts its one empty majority-spin 4f level at or just above the Fermi level, which closes any real gap or makes it far too narrow.", "The magnetic order is undecided, since the lowest states are too close to rank with confidence. One of them has opposed spins and no net moment, and the values are for another.", "This is the lowest state found from 11 collinear starts. The list's distances and energies, per Eu, are from rougher runs with fewer k-points, on the structure relaxed from parallel spins. With the full k-points, and relaxed only where that promised a gain, the best other state lies 0.3 meV per Eu higher. The list leaves out further states, from +14.6 up.", "It is a half-metal, with its gap in the minority spin. r²SCAN puts europium's filled 4f states too high, which often closes a gap, and then makes its magnetic order and spin polarisation unreliable. In that functional the crystal's electrons nearly fill whole bands, so the real one may well be a semiconductor."]}}